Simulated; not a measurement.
{"formula": "Co4GaAl3", "space_group": "Pmmm", "property": "orbital make-up of the electronic states", "method": {"name": "r²SCAN, with Löwdin's projections of the states", "program": "our DFT code", "known_error": "In our tests on 61 crystals, our DFT code and VASP agreed within 0.05 eV on a centre and 1 point on a share nine times in ten, but another choice of orbitals often changes a share by 10 to 60% of itself, and typically moves a centre by 0.1 eV, or by 0.3 for an early metal's d and 0.7 for a metal's p."}, "notes": ["Our DFT code projects the states on free atoms' orbitals, made orthogonal by Löwdin's method, and our own script averages over energy, so counts and shares are approximate.", "A shell's centre is the mean energy of the middle 80% of its filled states, over all its element's atoms, and its marks are the means around their 10% and 90% points. Its count includes its share of the bonds, so a formally empty shell has one too.", "Energies are from the Fermi level, and states are counted down to −12 eV, or −17 for Ga 4s, Ga 4p and Al 3p. A shell may have gaps between its marks, so its centre is a mean and needn't be a level. Weight in a distant band can pull a mark far out, and the centre too.", "Densities of states are of both spins, and are converged to about 5%, except beside narrow peaks and in dips. Those at the Fermi level are averaged over about 0.1 eV, so beside a steep edge they take in its tail.", "The rest of the states lies in shells that aren't named, such as most elements' outer s, or in no orbital, as between the atoms. Most metals' empty p shells aren't projected on, so their neighbours' counts and shares take in part of that weight.", "The remaining notes are on the crystal's structure and ground state.", "r²SCAN can give a metal moments that are too large, or that the real one lacks, and can choose the wrong order."], "structure": {"cell": {"a": 2.899, "b": 3.974, "c": 7.951}, "sites": [["Co", "1a", 0, 0, 0], ["Co", "1c", 0, 0, 0.5], ["Co", "2r", 0, 0.5, 0.25], ["Ga", "1f", 0.5, 0.5, 0], ["Al", "1h", 0.5, 0.5, 0.5], ["Al", "2s", 0.5, 0, 0.2519]], "relaxed_in": "r²SCAN", "starting_structure": "a calculated one from the Alexandria database"}, "values": {"filled_shells": {"Co 3d": {"electrons_per_atom": 8.1, "centre_eV": -2.09, "lower_mark_eV": -4.1, "upper_mark_eV": -1.0}, "Ga 4s": {"electrons_per_atom": 1.0, "centre_eV": -8.01, "lower_mark_eV": -10.9, "upper_mark_eV": -4.7}, "Ga 4p": {"electrons_per_atom": 2.4, "centre_eV": -4.66, "lower_mark_eV": -8.7, "upper_mark_eV": -1.7}, "Al 3p": {"electrons_per_atom": 2.3, "centre_eV": -4.55, "lower_mark_eV": -8.7, "upper_mark_eV": -1.6}}, "states_at_the_fermi_level_per_eV_per_atom": 0.19, "mean_states_per_eV_per_atom_in_ranges_from_the_fermi_level": {"−1.5 to 0 eV": 0.94, "−0.3 to 0 eV": 0.19, "0 to 0.3 eV": 0.24, "0 to 1.5 eV": 0.47}, "shares_at_the_fermi_level_percent": {"Co 3d": 69, "Al 3p": 16, "Ga 4p": 5, "the rest": 10}, "states_at_the_fermi_level_per_eV_per_atom_of_its_element": {"Co 3d": 0.27, "Ga 4s": 0.004, "Ga 4p": 0.08, "Al 3p": 0.081}}, "ground_state": {"method": "r²SCAN", "program": "our DFT code", "energy_above_hull_meV_per_atom": 0, "magnetic_order": "ferrimagnetic", "kind_of_order_is_decided_in_this_method": false}, "notes_on_the_results": {"notes": ["Within 1.5 eV of the Fermi level the density of states, per eV and atom and averaged over about 0.1 eV, is highest (2.29) at the lower end of that range. Within 1.5 eV of the Fermi level it is lowest (0.19) at −0.05 eV."]}, "run_times": {"this_property": ["Our DFT code, r²SCAN single point with density of states (8 atoms, 540 k-points, 3,519-point k-mesh for the density of states, spin-polarised): 24 s on 16 vCPUs (AMD EPYC)."]}}